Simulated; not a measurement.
{"formula": "Sb4Te3", "space_group": "R-3m", "property": "barrier to an atom's migration", "of": {"atom": "Sb", "mechanism": "interstitial", "path": "the easiest"}, "method": {"name": "r²SCAN+rVV10 in a supercell, on paths from nudged elastic bands in the learned potential PET-MAD", "program": "The DFT code, with UPET 0.3.1 and ASE 3.30 for the paths", "known_error": ""}, "notes": ["The barrier is the least energy, above the lowest form of one isolated interstitial, at which the hops that were found join into an endless path. The energy to make the interstitial, its binding to other defects, and zero-point motion are left out.", "The potential's own figures and the hops' lengths come from structures that the learned potential PET-MAD relaxed and DFT didn't. The potential was trained on r²SCAN.", "The search follows a limited number of forms and hops, and can miss a lower path.", "Fixed settings of the search for hops, unless a run says otherwise: BFGS relaxes the defect's forms to 0.015 eV/Å or for 150 steps, whichever comes first. Each hop is first relaxed halfway along, in up to 5 of the roomiest ways past the atoms in between. Only hops that may bear on a barrier, and a few more, get a band, by one of those ways. Another way gets one only if its middle lies below that band's top, so a lower way can be missed. A band starts with 5 to 9 images between its ends, and has springs of 1 eV/Å² and the improved tangent. FIRE moves it to 0.3 eV/Å or for 25 steps, and then, with its top image climbing and looser limits for the others, to 0.04 eV/Å or for 80 steps. A band that passes a resting place is split there. A top image that hasn't settled is then moved on its own, by BFGS. A hop is given up if its ends relax to other places, if over 0.12 eV/Å is left on its top image, or if an atom jumps over 2.2 Å between images. In a larger cell BFGS relaxes each form and saddle to 0.01 eV/Å or for 110 steps, with a saddle kept from moving along its unstable mode, or along its band if none is found. It counts as lost there if its fastest atom's distance to one of its 4 nearest neighbours changes by over 0.3 Å. Any band still running 120 minutes into the search is stopped, and so is any relaxation at 180 minutes.", "Fixed settings of the denser bands in PET-MAD: up to 12 hops that still have no saddle, and may decide the easiest path or the barrier that was asked for, get such bands from two starts, and keep the lower. Those have 7 to 35 images between their ends, whatever number the run has set, and springs of 5 eV/Å². FIRE moves them whole for up to 250 steps, and only then do their top images climb, by BFGS. They are given up 220 minutes into the search, and in this potential the search's other two limits on time are 180 minutes longer than usual.", "Fixed settings of DFT's correction of a hop: it takes up to 10 quasi-Newton steps, which start from the potential's force constants and move no atom over 0.2 Å. They end once the next is predicted to change the energy by under 0.02 eV, or 0.06 after the last that is allowed, and that change is added. A saddle whose first forces reach 0.15 eV/Å (rms) is also tested by a step off it, if any step is left.", "The values leave out spin–orbit coupling."], "caution": "Some of these results are doubtful; see the notes after them.", "values": {"barrier_eV": 0.5, "path_crosses_the_crystal": "in the ab plane", "hops_calculated_in_DFT": [{"between": "form B and form A", "length_Å": 2.5, "saddle_above_the_lowest_form_eV": 0.5}, {"between": "form C and form C", "atoms_move_by_Å": [2.01, 2.01], "saddle_above_the_lowest_form_eV": 0.8}, {"between": "form C and form D", "length_Å": 0.8, "saddle_above_the_lowest_form_eV": 0.82}], "energy_above_the_lowest_form_eV": {"form B": 0.0, "form C": 0.33, "form A": 0.49, "form D": 0.78}, "neighbours_of_the_moving_atom": {"at_the_limiting_saddle": "2 Te at 2.76 to 3.05 Å and 1 Sb at 2.86 Å", "nearest_other_atom_there": "Te at 3.26 Å"}, "by_the_learned_potential_alone": {"barrier_without_size_correction_eV": 0.48, "energies_along_the_limiting_hop_without_size_correction_eV": [0.03, 0.06, 0.48, 0.14, 0.05, 0.07, 0.11, 0.05, 0.0], "limiting_hop_bows_by_Å": 0.3}}, "structure": {"cell": {"a": 4.302, "c": 84.315}, "sites": [["Sb", "6c", 0, 0, 0.0319], ["Sb", "6c", 0, 0, 0.2507], ["Sb", "6c", 0, 0, 0.3195], ["Sb", "6c", 0, 0, 0.4626], ["Te", "6c", 0, 0, 0.1058], ["Te", "6c", 0, 0, 0.1841], ["Te", "6c", 0, 0, 0.3958]], "relaxed_in": "r²SCAN+rVV10", "starting_structure": "a measured one from the Crystallography Open Database"}, "ground_state": {"method": "r²SCAN+rVV10", "program": "dft", "energy_above_hull_meV_per_atom": 2, "magnetic_order": "none"}, "notes_on_the_results": {"notes": ["The supercell has 56 atoms and repeats every 8.6 Å, with the crystal's lattice held. The interstitial is neutral, since the crystal comes out as a metal. If the real one has a gap, its interstitial may be charged, and have another barrier.", "As the potential relaxes it in this supercell, without DFT, the interstitial can rest in several forms. Form A is at (0.33, 0.67, 0.17), with 6 Te at 3.05 Å and 2 Sb at 3.53 Å. Form B, which is 0.01 eV higher, is at (0.30, 0.15, 0.18), with 1 Te at 2.72 Å and 2 Sb at 2.94 Å (1 atom of Te has moved 1.7 Å). Form C, which is 0.23 eV higher, is at (0.50, 0.25, 0.04), with 3 Te at 3.18 to 3.66 Å and 4 Sb at 2.81 to 3.13 Å. Form D, which is 0.28 eV higher, is at (0.00, 0.00, 0.29), with 3 Te at 3.05 Å and 5 Sb at 3.02 to 3.48 Å.", "The path passes a resting place that DFT didn't calculate, and that the potential, on a structure that it alone relaxed, puts within 0.05 eV of the lowest form. If DFT had it lower than that form, the barrier would be higher by the difference.", "The barrier isn't corrected for the strain between the defect and its periodic copies, which is often worth 0.1 eV. The potential's correction, from a cell of 224 atoms (17.2 Å), wasn't applied, since the potential misses r²SCAN+rVV10's energy for a form or saddle here by over 0.2 eV. With the larger cell's energies, the potential's own barrier would go from 0.48 to 0.55 eV. No elastic band was run there, and its forms and saddles were only relaxed again, so one of them may have turned into another.", "In the potential, and before any correction for the cell's size, the limiting hop has a resting place on the way, 0.43 eV below the saddle.", "On the potential's interstitial and saddle, r²SCAN+rVV10 found forces of 0.07 eV/Å (rms). Relaxing them in r²SCAN+rVV10 moved atoms by up to 0.09 Å. That took 1 step for the interstitial and 1 step for the saddle.", "Of 9 candidate hops, the potential has a finished band for 6. The search dropped 3 of the 9 beforehand, for lying over about 5 eV halfway or for sliding to another resting place. With no correction for the cell's size, it has the limiting hop's top at 0.48 eV. The lowest hop that this calculation left to the potential is one from form B to form B, of 2.39 Å along a, with its top at 0.68 eV.", "No barrier is given for all three directions, since the search in the learned potential found no path in all three directions among the hops of up to 6.1 Å that it screened. It dropped 3 of those, for lying over about 5 eV halfway or for sliding to another resting place. Longer hops, and paths by way of any but the lowest few resting places, weren't tried.", "To the potential this lattice is squeezed, with a mean pressure of 0.8 GPa, which can shift its own values.", "In the supercell the potential has 0.48 eV for the saddle that limits its own easiest path, and on the same structures, with no atom moved, a second potential, PET-OMat, has 0.31 eV.", "The remaining notes are on the crystal's structure and ground state.", "The ground state's bands, in r²SCAN+rVV10, touch or overlap only slightly, and that functional can close a real gap."]}, "run_times": {"this_property": ["The learned potential PET-MAD, relaxations and nudged elastic bands for an interstitial's hops, then single points of the smaller cell in PET-OMat (57 atoms, at least 6 paths, minima and saddles relaxed again with 225 atoms): 18 min on 16 vCPUs (AMD EPYC).", "The learned potential PET-MAD, finite-difference Hessian to precondition DFT's steps, 7 runs (57 atoms): 37 to 40 s each on 4 vCPUs (AMD EPYC), summing to 4.5 min.", "r²SCAN+rVV10 single point, 5 runs (57 atoms, 49 k-points): 30 s to 3.0 min each on 16 vCPUs, summing to 9.2 min.", "r²SCAN+rVV10 single point, 10 runs (57 atoms, 49 k-points): 49 s to 3.2 min each on 16 vCPUs (AMD EPYC), summing to 20 min.", "Together these used 13 vCPU-hours."]}}